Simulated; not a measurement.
{"formula": "Cu5Au6Zn", "space_group": "P2/m", "property": "optical response and colour of a metal", "method": {"name": "r²SCAN", "program": "dft", "known_error": "In our tests on 21 metals, its reflectance near 633 nm missed the measured one by 4 percentage points in the median, but by 19 to 28 in copper, TiN and AuAl₂, and in an earlier test by 38 in VN."}, "notes": ["The spectrum is that of independent particles, without local fields or spin–orbit coupling. The free electrons' damping isn't calculated, but taken as 0.1 eV. The transitions between bands are smeared by 0.1 eV, and their lifetimes, which would smooth peaks and dips, are left out.", "A reflectance is a flat surface's at normal incidence, and the colour is that of its mirror reflection in daylight. They and ε are means over polarisations. The film is free-standing and has that mean ε, and the sunlight is AM1.5G. The sphere is far smaller than the wavelength, and a value for a range is a mean over photon energy. The dip is the lowest clear local minimum from 390 to 750 nm, and its place is only rough.", "r²SCAN puts the filled d bands of Cu and Au too high, so any transitions from them begin too low, in a true metal by some tenths of an eV.", "The lowest plasmon is taken as the first energy at which ε₁ rises through zero with an ε₂ under 2, or under 5 if that zero is sharp."], "values": {"unscreened_plasma_energy_of_free_electrons_eV": 8.55, "least_unscreened_plasma_energy_over_polarisations_eV": 8.2, "polarisation_of_plasmon_and_onset": "none, as they are those of the mean ε", "lowest_plasmon_eV": null, "interband_onset_eV": null, "reflectance_percent": {"450 nm": 49, "550 nm": 65, "633 nm": 79, "650 nm": 82}, "permittivity_at_633_nm": {"ε1": -11, "ε2": 5.5}, "dip_in_reflectance": {"wavelength_nm": 400, "reflectance_percent": 44}, "interband_ε2": {"0.5 eV": 19, "0.75 eV": 12, "1 eV": 6.1, "1.25 eV": 2.9, "1.5 eV": 2.0, "2 eV": 4.9, "3 eV": 7.3, "5 eV": 4.9}, "plasmonic_quality_−ε1/ε2_at_633_nm": 2.0, "colour_CIELAB": {"L*": 85, "a*": 4, "b*": 15, "C*": 15}, "sunlight_absorbed_by_an_opaque_piece_percent": 20, "daylight_through_a_10_nm_film_percent": 46, "width_of_hyperbolic_range_eV": 0.0, "absorption_of_a_small_sphere_in_water_um2_per_um3": {"400 to 700 nm": 30, "700 to 1350 nm": 1.0}, "mean_interband_ε2_from_800_to_2500_nm": 7.3}, "structure": {"cell": {"a": 4.552, "b": 5.783, "c": 6.766, "beta": 98}, "sites": [["Cu", "1a", 0, 0, 0], ["Cu", "2m", 0.3354, 0, 0.6664], ["Cu", "2n", 0.3364, 0.5, 0.664], ["Au", "2j", 0.5, 0.2488, 0], ["Au", "4o", 0.1648, 0.249, 0.3339], ["Zn", "1b", 0, 0.5, 0]], "relaxed_in": "r²SCAN", "starting_structure": "a calculated one from the Alexandria database"}, "ground_state": {"method": "r²SCAN", "program": "dft", "energy_above_hull_meV_per_atom": 0, "magnetic_order": "none"}, "notes_on_the_results": {"notes": ["The free electrons' plasma energy is 8.55 eV (8.8 along b, 8.7 at 39° from a and 8.2 at 47° from c). The mean ε₁ first rises through zero at 6.27 eV, but with an ε₂ of 4.3 that is too damped to count as a plasmon. With such a loss a zero counts only if its width is under a fifth of its energy, and this one's width is more than that energy. The mean ε has no plasmon up to 22 eV.", "Up to 8 eV, the mean ε₂ of the transitions between bands has a local peak of 8.3 at 3.3 eV. It is already over 1 at 0.3 eV, the lowest energy that is looked at, so no onset is given.", "At 633 nm, depending on the polarisation, the reflectance runs from 76 to 81%, a contrast of 5 points.", "The absorption of a small sphere of it in water has no strong, clear peak between 0.5 and 5 eV, but rises to 80 μm² per μm³ by 5 eV. The sphere's plasmon needs ε₁ near −3.5 and a small ε₂.", "From 5.47 eV to 6.70 eV, ε₁ is negative for one polarisation and positive for another, and that is the widest of several such stretches. But to count as hyperbolic it has to be larger in size than ε₂ in both, and no such range is 0.05 eV wide. Within that stretch it comes nearest at 5.88 eV, where ε is −0.33 + 4.4i along b and 0.32 + 4.5i at 39° from a."]}, "run_times": {"this_property": ["r²SCAN single point with independent-particle optics (12 atoms, 350 k-points, 175-point k-mesh for the optics, 168 bands, k·p interpolation between the k-points): 85 s on 16 vCPUs (AMD EPYC)."]}}